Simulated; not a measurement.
{"property": "capture of carriers at a defect's level", "host": "4H-SiC", "formula": "SiC", "space_group": "P6_3mc", "defect": "an interstitial F next to an interstitial F", "symbol": "F_i–F_i", "level": "(-1/-2)", "series": ["Capture at the levels of F_i–F_i in 4H-SiC", "Capture at the (-1/-2) level of F_i in 4H-SiC, alone and with a neighbouring defect"], "method": "Every value is calculated by DFT, and not measured, in our plane-wave PAW DFT code. Each is under its method's name: the screened hybrid HSE06; DD-r²SCAN, which is r²SCAN with a share of 1/ε∞ = 0.151 of unscreened exact exchange; the middle-range hybrid HISS; or plain r²SCAN, whose gap is too narrow. The cell has 160 sites, on r²SCAN's lattice, with a shifted 2×2×2 k-mesh and smooth cutoffs centred on 510 eV (HSE06 and HISS) and 570 eV (DD-r²SCAN and r²SCAN). Each charge's start came from a search of many sites, shapes and spins in r²SCAN and HSE06, on an earlier build. HSE06 relaxed those starts. To find two states that a downhill path joins, one charge's structure is then given the other charge and relaxed. Each method relaxed both states at those spins, and followed each along the line through the minima, with closed shells kept unpolarised. Lower electronic states were searched for at both minima's structures, and not at the other points. The points take a looser SCF tolerance than the default, which moved a test's energy by under 0.2 meV. Where the carrier leaves its orbital on the defect, the difference of the two curves is extended as a straight line. Levels have Kumagai and Oba's correction (Phys. Rev. B 89, 195205), and count from that method's own band edges. The ions beyond the cell are added, as a second vibration that a point charge displaces, to the relaxation energies, Huang–Rhys factors, light, barriers and cross-sections. Cross-sections follow Alkauskas, Yan and Van de Walle (Phys. Rev. B 90, 075202), on each method's anharmonic curves. All take HSE06's electron–phonon coupling with the bands within 26 meV of the edge, uncorrected for the cell's charge, and a point charge's Sommerfeld factor at HSE06's harmonic mean mass. That analysis is by our own code. There is no spin–orbit coupling, dispersion term, vibrational entropy or narrowing of the gap by vibrations.", "lab_check": {"result": "This kind missed most of the marks that were set before it was compared with measurements. Only its levels passed. The figures are HSE06's, mostly for Si, Ge and GaN, and no gate oxide or silicon nitride was checked.", "levels": "Passed in HSE06 and DD-r²SCAN, and missed in the other two. 55 of 57 were found, and missed by 0.13 eV on average (10% of the gap), and by up to 0.67. DD-r²SCAN's missed by 0.13, HISS's by 0.18 and r²SCAN's by 0.28. Differences within a host missed by 0.14 eV, which is 90% of their mean size, though those over 0.2 eV had the right sign in 93% of pairs. The only three in oxides (Ga₂O₃ and ZnO) were all about 0.4 eV too shallow (34 to 71% of their depth). HSE06's gaps of GaN and AlN are 8% too narrow, and the other hybrids' 5 to 16% too wide. Oxides' gaps may be further off.", "relaxation_energies": "Missed. 20 were too large by 0.17 eV on average (53% of the measured mean), as an offset and not a factor, and the other hybrids' were larger still. In GaN about 0.07 eV of that comes from how the measured ones are defined. Changes within a host were good to 28%, and those over 0.1 eV had the right sign in 96% of pairs. Ten phonon energies were 37% too low, largely as they leave out the ions beyond the cell.", "light": "Missed. All 16 energies were too low, by 0.45 eV on average (17%; DD-r²SCAN's missed by 12% and HISS's by 11%) and by up to 1.3 in ZnO, though changes over 0.2 eV within a host all had the right sign. Ten widths in GaN were within 11% on average, but their order was unreliable.", "cross_sections": "Missed badly. 30 of 44 got a value. The 16 that release under three times their relaxation energy were off by a median factor of 10, and by up to 10⁵. The other 14 were off by a median factor of about 6,000, and by up to 10¹⁰ or more, nearly all too low, as were all 7 at attractive centres.", "barriers": "Missed. The cross-sections' own had a value for only 11, which missed by 0.02 eV on average, or as much as their size. Of the 16 classical barriers on the curves, 8 were under 0.1 eV, and the rest were 0.12 to 2.3 eV. So a high barrier or a small cross-section here doesn't show that the real capture is slow."}, "known_error": "A random sample, of 69 levels of 25 defects, was repeated in HSE06 in a cell about twice as large, at one k-point. In gaps over 2 eV the levels moved by 0.3% of the gap on average, the relaxation energies by 1.5% of their mean and the barriers by 5% of theirs. In narrower gaps those were 1.3%, 7% and 27%, the last mostly in a few cases. Cross-sections typically moved under twofold, but at worst by over 10⁵ (in Ge). By the later, fuller set of those repeats, about one in nine distances between the minima, and one in seven Huang–Rhys factors, moved by 10% or more. Searching 26 crossings in all coordinates changed their barriers by about 20% of their mean, and lowered 5 by over 0.1 eV. In a small cell, VASP's HSE06 repeated 172 sums of the two relaxation energies to 0.3% of their mean in the wider gaps, and to 0.5% in the narrower. In one more it ended in another electronic state, and was 55% higher. A barrier that rests on an extended curve is rough. Searching 61 defects again, with three times the random moves, found a lower state at 7 of their 183 stable charges (4%).", "definitions": "Q is the mass-weighted distance along the straight line from the higher charge's minimum (x = 0) to the lower's (x = 1). A charge's relaxation energy is its energy at the other's structure above its own minimum. Its phonon energy is from the cell's curvature along Q about that minimum, and its Huang–Rhys factor counts the phonons in its relaxation. A barrier on the curves is the least classical energy at which the two states meet, with the carrier at its band's edge. Tunnelling or a crossing off the line can make a real activation energy far lower, and a repulsive centre's field adds to it. Marcus's is (released − λ)²/4λ, for the mean relaxation energy λ, where the two are within twofold. A capture is inverted if it releases more than the final charge's relaxation energy. Light's energies are vertical ones, between the level and that band's edge. They're given where they lie in the gap and both charges keep the carrier on the defect, and don't show that it glows. A width is at half height, for a Gaussian. It takes one vibration along the line for all those in the cell, and so is narrower than they would give wherever soft and stiff ones both take part. A cross-section is for direct capture by many phonons alone, into one final structure, and is the coefficient over √(3kT/m), with the density-of-states mass. It leaves out capture through excited or hydrogen-like states, other vibrations, Auger capture and light, so a real one can be far larger. The carrier is taken to be in its band, though many oxides trap holes by themselves. A host's atom between the sites, with an empty site beside it, has sometimes just swung aside by about 1 Å, with its bonds whole. A small v is a vacancy.", "notes_with_values_in_HSE06_unless_they_name_another_method": ["Some of these results are doubtful; see the notes after them."], "band_gap_eV": {"HSE06": 3.14, "DD-r²SCAN": 3.5, "HISS": 3.68, "r²SCAN": 2.61}, "level_above_valence_band_eV": {"HSE06": 2.0, "DD-r²SCAN": 2.23, "HISS": 2.42, "r²SCAN": 1.7}, "distance_between_the_minima_u½Å": {"HSE06": 4.83, "DD-r²SCAN": 4.83, "HISS": 4.84, "r²SCAN": 4.8}, "longest_move_of_an_atom_Å": {"HSE06": 0.59, "DD-r²SCAN": 0.59, "HISS": 0.59, "r²SCAN": 0.59}, "part_of_each_relaxation_energy_from_ions_beyond_the_cell_eV": 0.09, "states": [{"charge": -1, "net_spin_μB": 1, "structure_in_HSE06": "One F lies between the sites, with 2 Si at 1.69 to 2.18 Å and 1 C at 2.21 Å. One F lies between the sites, with 2 Si at 1.70 to 2.19 Å and 1 C at 2.21 Å. Those two atoms are 2.22 Å apart. Of the host's other atoms, these have drawn apart: Si–C from 1.90 to 2.94 Å.", "relaxation_is_a_rough_one_from_an_extended_curve_in": "HSE06, DD-r²SCAN, HISS and r²SCAN", "relaxation_energy_eV": {"HSE06": 2.14, "DD-r²SCAN": 2.28, "HISS": 2.61, "r²SCAN": 2.21}, "phonon_energy_meV": {"HSE06": 43, "DD-r²SCAN": 44, "HISS": 44, "r²SCAN": 43}, "Huang_Rhys_factor": {"HSE06": 49.0, "DD-r²SCAN": 50.0, "HISS": 58.0, "r²SCAN": 50.0}}, {"charge": -2, "net_spin_μB": 0, "structure_in_HSE06": "One F lies between the sites, with 3 Si at 1.84 to 1.91 Å and 6 C at 2.25 to 2.31 Å. One F lies between the sites, with 3 Si at 1.84 to 1.91 Å and 6 C at 2.25 to 2.31 Å. Those two atoms are 3.12 Å apart.", "relaxation_energy_eV": {"HSE06": 1.64, "DD-r²SCAN": 1.68, "HISS": 1.79, "r²SCAN": 1.52}, "phonon_energy_meV": {"HSE06": 51, "DD-r²SCAN": 51, "HISS": 52, "r²SCAN": 50}, "Huang_Rhys_factor": {"HSE06": 31.0, "DD-r²SCAN": 32.0, "HISS": 33.0, "r²SCAN": 29.0}}], "electron_capture": {"reaction": "F_i–F_i(-1) + e⁻ → F_i–F_i(-2)", "centre": "repulsive", "energy_released_eV": {"HSE06": 1.14, "DD-r²SCAN": 1.27, "HISS": 1.26, "r²SCAN": 0.91}, "Marcus's_barrier_eV": {"HSE06": 0.08, "DD-r²SCAN": 0.06, "HISS": 0.1, "r²SCAN": 0.12}, "no_cross_section": "No usable electron–phonon coupling was obtained."}, "hole_capture": {"reaction": "F_i–F_i(-2) + h⁺ → F_i–F_i(-1)", "centre": "attractive", "energy_released_eV": {"HSE06": 2.0, "DD-r²SCAN": 2.23, "HISS": 2.42, "r²SCAN": 1.7}, "barrier_rests_on_an_extended_curve_in": "HSE06, DD-r²SCAN, HISS and r²SCAN", "barrier_on_the_curves_eV": {"HSE06": 0.01, "DD-r²SCAN": 0.0, "HISS": 0.01, "r²SCAN": 0.07}, "Marcus's_barrier_eV": {"HSE06": 0.0, "DD-r²SCAN": 0.01, "HISS": 0.01, "r²SCAN": 0.0}, "doubts_on_the_cross_section": "The coupling along the line is very weak, as it is where symmetry forbids it, so other vibrations, or a band just past the edge, may carry the capture. An attractive centre often captures much faster through its hydrogen-like states.", "direct_multiphonon_cross_section_at_300_K_cm²": {"HSE06": 5.4e-15, "DD-r²SCAN": 6.1e-15, "HISS": 4.2e-15, "r²SCAN": 5.2e-16}, "its_range_among_the_hybrids_in_decades": 0.2, "in_HSE06": {"coupling_eV_per_u½Å": 0.0018, "coupling_taken_at": "F_i–F_i(-1)", "Sommerfeld_factor_at_300_K": 27.0, "coefficient_at_300_K_cm³_per_s": 4.9e-08, "cross_section_cm²": {"150 K": 1.2e-14, "450 K": 3.2e-15}, "its_activation_energy_near_300_K_eV": -0.03}}, "agreement_between_methods": {"the_level_lies": {"in the gap's upper half": "HSE06, DD-r²SCAN, HISS and r²SCAN"}, "the_lower_barrier_on_the_curves_is": {"the hole's": "HSE06, DD-r²SCAN, HISS and r²SCAN"}, "the_electron's_capture_is": {"not inverted": "HSE06, DD-r²SCAN, HISS and r²SCAN"}, "the_hole's_capture_is": {"not inverted": "HSE06, DD-r²SCAN, HISS and r²SCAN"}, "range_of_λ_among_the_hybrids_as_percent_of_its_mean": 15}, "atoms_in_HSE06": {"orbital_that_takes_the_carrier": "By Löwdin's projections at x = 0.4 and one k-point, which can make like atoms differ, it has 59% on C1 (mostly p) and 7% on Si1 (mostly p), and 5% on the half of the atoms that is furthest from the defect.", "bonds_and_near_distances_that_change_most_Å_from_-1_to_-2": ["Si1–C1 2.940 → 1.992", "Si5–F1 2.237 → 1.871", "Si4–F2 2.229 → 1.869", "Si3–F2 2.185 → 1.840", "Si2–F1 2.183 → 1.838", "Si1–F1 1.695 → 1.910"], "columns": "atom | place at x = 0, in Å from the defect's middle | move to x = 1, in Å | moments at x = 0 and 1, in μB | Bader charges likewise", "nearest_atoms": ["F1 | -0.55 -0.96 0.00 | -0.45 -0.26 -0.16 | 0.04 0.00 | -0.93 -1.00", "F2 | 0.55 0.96 0.00 | 0.00 0.52 -0.15 | 0.04 0.00 | -0.94 -1.00", "Si1 | 0.47 -0.27 -1.16 | 0.07 -0.04 0.35 | 0.01 0.00 | 2.99 2.88", "Si2 | -0.95 -2.95 -0.81 | -0.04 0.00 0.01 | 0.00 0.00 | 2.85 2.88", "Si3 | 2.08 2.30 -0.80 | -0.03 0.03 0.01 | 0.00 0.00 | 2.85 2.88", "C1 | 0.59 -0.34 1.78 | 0.02 -0.01 -0.59 | 0.56 0.00 | -2.19 -2.73", "Si4 | -1.00 2.33 -0.82 | 0.04 0.02 0.01 | 0.00 0.00 | 2.86 2.88", "Si5 | -2.52 -0.30 -0.83 | 0.00 -0.04 0.01 | 0.00 0.00 | 2.85 2.88", "C2 | 0.60 -2.14 -1.58 | 0.01 0.00 0.09 | 0.00 0.00 | -2.83 -2.83", "C3 | 2.16 0.54 -1.57 | 0.01 -0.01 0.09 | 0.00 0.00 | -2.83 -2.83", "C4 | -1.11 0.64 -1.67 | 0.05 -0.03 0.11 | 0.00 0.00 | -2.83 -2.78", "C5 | -2.55 -0.29 1.11 | -0.05 0.00 0.02 | 0.00 0.00 | -2.80 -2.79", "C6 | -0.98 -3.02 1.12 | -0.01 -0.04 0.02 | 0.00 0.00 | -2.81 -2.80", "C7 | -1.03 2.35 1.12 | -0.02 0.04 0.02 | 0.00 0.00 | -2.80 -2.79", "Si6 | -1.05 0.60 -3.46 | 0.04 -0.02 0.10 | 0.00 0.00 | 2.90 2.88", "C8 | 2.13 0.60 3.72 | -0.03 -0.02 -0.08 | 0.03 0.00 | -2.85 -2.87", "C9 | 5.17 0.58 -1.43 | 0.01 -0.01 0.00 | 0.00 0.00 | -2.87 -2.87", "C10 | -2.58 1.49 -4.03 | 0.03 -0.02 0.04 | 0.00 0.00 | -2.88 -2.87"]}, "curves_in_HSE06": {"columns": "x | Q in u½Å | the cell's energy in eV above its own minimum, of F_i–F_i(-1) | of F_i–F_i(-2). Brackets mark a point that the curve leaves out, as one charge's electrons are changing their state there or before it, and a dash one that wasn't obtained.", "points": ["-0.57 | -2.73 | 2.659 | 4.574", "-0.44 | -2.14 | 1.445 | 3.364", "-0.31 | -1.50 | 0.633 | 2.512", "-0.19 | -0.92 | 0.215 | 2.012", "0.00 | 0.00 | 0.000 | 1.554", "0.20 | 0.97 | 0.169 | 1.275", "0.40 | 1.93 | 0.560 | 0.992", "0.60 | 2.90 | 1.039 | 0.613", "0.80 | 3.87 | 1.508 | 0.208", "1.00 | 4.83 | (1.570) | 0.000", "1.18 | 5.69 | (1.842) | 0.275", "1.25 | 6.06 | (2.190) | 0.627", "1.36 | 6.57 | (3.001) | 1.447", "1.46 | 7.03 | (4.205) | 2.662"]}, "host_crystal": {"primitive_cell_Å": ["3.0779 0.0000 0.0000", "-1.5390 2.6655 0.0000", "0.0000 0.0000 10.0772"], "supercell_matrix": [[0, 4, 0], [2, -1, -1], [-5, -2, 0]], "nearest_image_Å": 12.3, "means_over_directions_in_r²SCAN": {"optical_permittivity": 6.64, "static_permittivity": 10.0, "mean_longitudinal_optical_phonon_meV": 121}, "masses_of_one_band_and_valley_in_HSE06": {"electron": {"density_of_states": 0.35, "harmonic_mean": 0.34}, "hole": {"density_of_states": 1.6, "harmonic_mean": 0.68}}}, "notes_on_the_results": {"notes_with_values_in_HSE06_unless_they_name_another_method": ["F_i–F_i(-1) is never the lowest charge (a negative U), by at least 0.00 eV: 0 and -2 are equal at 2.01 eV from the valence band's edge.", "In the search for starts this pair at -2 lay above its separated parts at every Fermi level, so there it isn't bound, and would last only while they can't move."]}, "run_times": ["HSE06 relaxation and search for lower electronic states in our DFT code, 3 runs (162 atoms): 24 to 28 s each on one H100.", "HSE06 in our DFT code: both charges' relaxations, the points of both curves, and the searches for lower electronic states (162 atoms): 223 s on one H100.", "HSE06 relaxation of the perfect supercell, and band edges in the primitive cell, in our DFT code (160 atoms): 17 s on one H200.", "HSE06 electron–phonon couplings with the band edges in our DFT code (162 atoms): 171 s on one H100.", "DD-r²SCAN in our DFT code: both charges' relaxations, the points of both curves, and the searches for lower electronic states (162 atoms): 407 s on one H100.", "DD-r²SCAN relaxation of the perfect supercell, and band edges in the primitive cell, in our DFT code (160 atoms): 17 s on one H200.", "HISS in our DFT code: both charges' relaxations, the points of both curves, and the searches for lower electronic states (162 atoms): 267 s on one H100.", "HISS relaxation of the perfect supercell, and band edges in the primitive cell, in our DFT code (160 atoms): 24 s on one H200.", "r²SCAN in our DFT code: both charges' relaxations, the points of both curves, and the searches for lower electronic states (162 atoms): 1,816 s on 32 vCPUs (Intel Xeon 6975P-C).", "r²SCAN relaxation of the perfect supercell, and band edges in the primitive cell, in our DFT code (160 atoms): 28 s on 32 vCPUs (AMD EPYC)."]}